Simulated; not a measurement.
{"formula": "CaPdGaGe2", "space_group": "I4mm", "property": "relaxed structure and formation energy", "method": {"name": "r²SCAN", "program": "dft", "known_error": "On alloys and other crystals with few anions or none in our tests, it missed measured formation enthalpies by 0.05 eV per atom and volumes by 1.5% on average. Its competing phases and elements may have used any of our builds. Put on one zero, their energies agreed within 0.13 meV per atom in nine of ten, but about one magnetic run in fifty ended in another state."}, "notes": ["A learned potential took the relaxation's first steps, and DFT finished it. No distortion of lower symmetry was looked for, except any that an order of spins or orbitals brings, so the crystal may be unstable against one.", "The hull is built from a list of measured and predicted phases of these elements, in the same method. Most of those were relaxed by a learned potential and then loosely by DFT, which in a few left the potential's cell as it was.", "In our tests the cohesive energies of 22 transition metals missed by 0.4 eV per atom on average, and a compound carries its elements' errors in proportion.", "The states at the Fermi level are averaged over about 0.1 eV.", "Our list of phases has no other structure of this formula, so none was compared."], "values": {"formation_energy_eV_per_atom": -0.532, "energy_above_hull_meV_per_atom": 68, "cohesive_energy_eV_per_atom": 3.89, "band_gap_eV": 0.0, "states_at_fermi_level_per_eV_per_atom": 0.27, "unenhanced_sommerfeld_coefficient_mJ_per_K2_per_mol_of_atoms": 0.64, "density_g_per_cm3": 6.08, "volume_Å3_per_atom": 19.75, "magnetic_order": "none", "dimensions_of_bonding": 3, "is_polar": true, "nearest_neighbours_Å": {"Pd–Ga": 2.44, "Pd–Ge": 2.49, "Ca–Ga": 3.28}, "neighbours": {"Ca": "4 Ga at 3.28 Å, 8 Ge (4 at 3.37 and 4 at 3.38 Å) and 4 Pd at 3.40 Å", "Pd": "1 Ga at 2.44 Å, 4 Ge at 2.49 Å and 4 Ca at 3.40 Å", "Ga": "1 Pd at 2.44 Å, 4 Ge at 2.66 Å and 4 Ca at 3.28 Å", "Ge": "2 Pd at 2.49 Å, 2 Ga at 2.66 Å, 4 Ge at 3.11 Å and 4 Ca (2 at 3.37 and 2 at 3.38 Å) [distorted cuboctahedron]"}, "lowest_mixture_of_other_formulas": [{"formula": "Ca2PdGe3", "space_group": "P6/mmm", "share_of_atoms": 0.48, "formation_energy_eV_per_atom": -0.746}, {"formula": "PdGa", "space_group": "P2_13", "share_of_atoms": 0.24, "formation_energy_eV_per_atom": -0.656, "structure_is_from": "the Materials Project"}, {"formula": "CaGa2Ge3", "space_group": "Cmc2_1", "share_of_atoms": 0.24, "formation_energy_eV_per_atom": -0.354, "structure_is_by_analogy": true}, {"formula": "Ge", "share_of_atoms": 0.04}], "energy_above_that_mixture_meV_per_atom": 68}, "structure": {"cell": {"a": 4.392, "c": 10.239}, "sites": [["Ca", "2a", 0, 0, 0], ["Pd", "2a", 0, 0, 0.3641], ["Ga", "2a", 0, 0, 0.6025], ["Ge", "4b", 0, 0.5, 0.2495]], "relaxed_in": "r²SCAN", "before_relaxation": {"source": "a calculated one from the Open Quantum Materials Database", "space_group": "I4mm", "cell": {"a": 4.365, "c": 10.622}, "sites": [["Ca", "2a", 0, 0, 0], ["Pd", "2a", 0, 0, 0.3781], ["Ga", "2a", 0, 0, 0.6093], ["Ge", "4b", 0, 0.5, 0.2561]]}}, "notes_on_the_results": {"notes": ["The formation energy is relative to fcc Ca, fcc Pd (ferromagnetic in r²SCAN, unlike the real metal; the moments lower that metal by about 10 meV per Pd atom), α-Ga and diamond Ge.", "No moments survive from a start with parallel spins."]}, "run_times": {"relaxation_and_ground_state": ["The learned potential PET-MAD, first guess at the structure, which DFT may not use (5 atoms): 12 s on 4 vCPUs (AMD EPYC).", "r²SCAN single point, 4 runs (5 atoms): from 7 s (5×5×5 k-mesh, spin-polarised) to 12 s (864 k-points) on 4 vCPUs (AMD EPYC), summing to 38 s.", "r²SCAN relaxation, 2 runs (5 atoms): 14 s (400 k-points, 6 steps) and 23 s (864 k-points, 5 steps) on 4 vCPUs (AMD EPYC).", "r²SCAN single point with band energies (5 atoms, 512 k-points, bands at 199 k-points): 26 s on 4 vCPUs (AMD EPYC).", "Together these used 7.5 vCPU-minutes."]}}